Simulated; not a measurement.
{"formula": "Cs2PtCl6", "space_group": "Fm-3m", "property": "phonon spectrum", "method": {"name": "harmonic phonons by finite displacements in r²SCAN+rVV10", "program": "The DFT code for the forces and phonopy 4.13 for the interpolation, with our own scripts for the force constants and sums", "known_error": "In our tests of r²SCAN on insulators without moments, the highest optical frequency at Γ, without any longitudinal shift, was typically 1.3% from the measured one (91 crystals) and the entropy at 298 K 1.2% (62), with nine in ten within about 6 and 4%, but one soft polar mode was 30% too low."}, "notes": ["The force constants are from frozen waves at 6 distinct wavevectors, on a superlattice that is at least 20 Å across.", "The LO–TO splitting is from Born charges and ε∞ found by perturbation theory with r²SCAN.", "The sums over the modes are given whether or not the crystal survives to each temperature, and leave out anharmonicity and thermal expansion.", "An instability between the calculated wavevectors could be missed, as could a weak one to a uniform strain.", "The Debye temperature is that of a Debye spectrum with the same mean frequency, and can lie far from the usual one, which rests on the sound waves.", "The dispersion's lines are in the reciprocal axes of the conventional cell, and run from Γ up to the wave that doubles the primitive cell. A point with * is interpolated, which is least sure for the lowest branches, and can make a real mode imaginary. At ζ = 0 the longitudinal modes have their shift for that direction.", "The values leave out spin–orbit coupling.", "The remaining notes are on the crystal's structure and ground state.", "In our tests on compounds of Rh, Ir, Pd, Pt or Au with oxygen or a halogen, the gap in r²SCAN+rVV10 was typically 30 to 50% narrower than HSE06's, which may itself be too wide.", "With spin–orbit coupling a gap in r²SCAN+rVV10 is usually too narrow, so it needn't be nearer the real one than the gap without."], "structure": {"cell": {"a": 10.134}, "sites": [["Cs", "8c", 0.25, 0.25, 0.25], ["Pt", "4a", 0, 0, 0], ["Cl", "24e", 0.2307, 0, 0]], "relaxed_in": "r²SCAN+rVV10", "starting_structure": "a measured one from the Crystallography Open Database"}, "values": {"has_imaginary_modes": false, "highest_frequency_cm-1": 333, "optical_frequencies_at_gamma_cm-1": [57, 57, 57, 72, 72, 72, 82, 82, 82, 157, 157, 157, 170, 170, 170, 187, 187, 187, 307, 307, 320, 320, 320, 333], "frequencies_at_zone_boundary_cm-1": {"L": [30, 30, 51, 51, 60, 65, 70, 70, 71, 86, 92, 92, 155, 159, 159, 168, 168, 170, 185, 185, 190, 308, 308, 312, 312, 331, 332], "X": [44, 44, 49, 49, 60, 60, 70, 70, 77, 84, 96, 96, 158, 158, 158, 166, 166, 172, 186, 186, 188, 307, 310, 317, 317, 317, 331]}, "dispersion_cm-1": {"(ζ, 0, 0)": {"ζ = 0": [0, 0, 0, 57, 57, 57, 72, 72, 82, 82, 82, 85, 157, 157, 157, 170, 170, 170, 187, 187, 187, 307, 307, 320, 320, 330, 333], "ζ = 1/2": [26, 26, 38, 57, 57, 59, 68, 68, 83, 83, 90, 90, 157, 157, 157, 168, 168, 171, 186, 186, 188, 307, 308, 318, 318, 324, 332], "ζ = 1": [44, 44, 49, 49, 60, 60, 70, 70, 77, 84, 96, 96, 158, 158, 158, 166, 166, 172, 186, 186, 188, 307, 310, 317, 317, 317, 331]}, "(ζ, ζ, 0)": {"ζ = 0": [0, 0, 0, 57, 57, 57, 72, 72, 82, 82, 82, 85, 157, 157, 157, 170, 170, 170, 187, 187, 187, 307, 307, 320, 320, 330, 333], "ζ = 1/2": [29, 38, 49, 54, 54, 64, 67, 69, 76, 88, 91, 92, 156, 157, 159, 169, 169, 169, 185, 187, 188, 308, 308, 313, 318, 327, 332], "ζ = 1": [44, 44, 49, 49, 60, 60, 70, 70, 77, 84, 96, 96, 158, 158, 158, 166, 166, 172, 186, 186, 188, 307, 310, 317, 317, 317, 331]}, "(ζ, ζ, ζ)": {"ζ = 0": [0, 0, 0, 57, 57, 57, 72, 72, 82, 82, 82, 85, 157, 157, 157, 170, 170, 170, 187, 187, 187, 307, 307, 320, 320, 330, 333], "ζ = 1/4*": [20, 20, 36, 56, 56, 61, 70, 70, 81, 84, 88, 88, 156, 158, 158, 169, 169, 170, 186, 186, 188, 307, 307, 317, 317, 330, 333], "ζ = 1/2": [30, 30, 51, 51, 60, 65, 70, 70, 71, 86, 92, 92, 155, 159, 159, 168, 168, 170, 185, 185, 190, 308, 308, 312, 312, 331, 332]}}, "density_of_states": {"bin_width_cm-1": 20, "percent_of_modes": [1, 5, 13, 13, 12, 0, 0, 11, 11, 11, 0, 0, 0, 0, 0, 15, 7]}, "mean_frequency_cm-1": 156, "mean_frequency_by_element_cm-1": {"Cs": 62, "Pt": 150, "Cl": 189}, "debye_temperature_of_the_mean_frequency_K": 300, "widest_gap_cm-1": 117, "branch_groups": [{"branches": 12, "range_cm-1": [0, 96], "kinetic_energy_percent": {"Cs": 49, "Cl": 37, "Pt": 14}}, {"branches": 3, "range_cm-1": [155, 159], "kinetic_energy_percent": {"Cl": 99}}, {"branches": 3, "range_cm-1": [166, 172], "kinetic_energy_percent": {"Cl": 98}}, {"branches": 3, "range_cm-1": [185, 190], "kinetic_energy_percent": {"Cl": 84, "Pt": 15}}, {"branches": 6, "range_cm-1": [307, 333], "kinetic_energy_percent": {"Cl": 85, "Pt": 15}}], "zero_point_energy_meV_per_atom": 29.0, "vibrational_free_energy_meV_per_atom": {"50 K": 28, "100 K": 22, "200 K": -2, "298 K": -37, "600 K": -188, "1000 K": -446}, "vibrational_entropy_J_per_K_mol_atoms": {"50 K": 6.9, "100 K": 16.1, "200 K": 29.6, "298 K": 38.7, "600 K": 55.5, "1000 K": 68.1}, "isochoric_heat_capacity_J_per_K_mol_atoms": {"50 K": 9.9, "100 K": 16.6, "200 K": 21.9, "298 K": 23.4, "600 K": 24.5, "1000 K": 24.8}, "isochoric_specific_heat_at_298_K_J_per_g_K": 0.313, "mean_on_site_force_constant_N_per_m": {"Cs": 33, "Pt": 422, "Cl": 92}, "rms_displacement_along_one_axis_at_298_K_Å": {"Cs": 0.147, "Pt": 0.118, "Cl": 0.146}, "rms_displacement_along_one_axis_at_0_K_Å": {"Cs": 0.048, "Pt": 0.035, "Cl": 0.06}}, "measured": ["Measured: highest zone-centre phonon 338.9 cm⁻¹ (low-temperature Raman).", "Measured: highest zone-centre phonon 335 cm⁻¹ (powder, Raman)."], "ground_state": {"method": "r²SCAN+rVV10", "program": "dft", "energy_above_hull_meV_per_atom": 0, "magnetic_order": "none"}, "notes_on_the_results": {"notes": ["The optical frequencies at Γ are without the shift of the longitudinal modes, which takes none above the highest.", "The zone's boundary is listed only where a wave doubles the cell. The softest mode there has 35% of its kinetic energy on Cs, 33% on Pt and 32% on Cl, and moves the atoms mostly across the wavevector."]}, "run_times": {"this_property": ["r²SCAN+rVV10 single point (9 atoms, 128 k-points): 9 s on 4 vCPUs (AMD EPYC).", "r²SCAN+rVV10 single point, 22 runs: from 9 s (9 atoms, 128 k-points) to 42 s (36 atoms, 32 k-points) on 16 vCPUs (AMD EPYC), summing to 9.8 min.", "r²SCAN DFPT permittivity and Born charges with their ground state (9 atoms, 4×4×4 k-mesh, further k-points of its own for the field's response): 19 s on 4 vCPUs (AMD EPYC).", "phonopy, phonon spectrum and thermal properties from given force constants (9 atoms): 3 s on 4 vCPUs (AMD EPYC).", "phonopy, phonon density of states from given force constants (9 atoms): 3 s on 4 vCPUs (AMD EPYC).", "phonopy, phonon dispersion from given force constants (9 atoms): 2 s on 4 vCPUs (AMD EPYC).", "Together these used 2.6 vCPU-hours."]}}